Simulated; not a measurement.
{"formula": "LiPmS2", "space_group": "R-3m", "property": "Bader charges", "method": {"name": "r²SCAN, with Bader's analysis of the density", "program": "our DFT code", "known_error": "In our tests on ten compounds of lanthanides with 4f in the core, our DFT code's charge on the lanthanide was 0.03 to 0.08 e higher than VASP's, and no other element's differed by more."}, "notes": ["A Bader charge is not an oxidation state: in a salt it's usually smaller, and in an alloy it also counts how the atoms share the space.", "Our own script averages the atoms' charges, and gives any maximum of the density on a bond between two like atoms of a non-metal or metalloid to those atoms.", "The remaining notes are on the crystal's structure and ground state.", "Pm is calculated as trivalent, with its 4f electrons held in the core, so their moment and levels are left out. Its PAW file is pslibrary's, regenerated with an added f projector that was set by agreement with VASP.", "The gap in r²SCAN is usually too narrow, but the 4f levels that are left out, above all Pr's and Tb's, can really lie inside a wide gap, and make the real one narrower still."], "caution": "The crystal's structure or ground state is in some doubt; see the notes after the results.", "structure": {"cell": {"a": 4.027, "c": 18.642}, "sites": [["Li", "3a", 0, 0, 0], ["Pm", "3b", 0, 0, 0.5], ["S", "6c", 0, 0, 0.2516]], "relaxed_in": "r²SCAN", "starting_structure": "a calculated one from the Alexandria database"}, "values": {"mean_charges_e": {"Li": 0.91, "Pm": 1.94, "S": -1.43}, "mean_basin_volumes_Å3": {"Li": 4.1, "Pm": 18.0, "S": 32.6}}, "ground_state": {"method": "r²SCAN", "program": "our DFT code", "energy_above_hull_meV_per_atom": 4, "magnetic_order_without_4f_moments": "none"}, "notes_on_the_results": {"notes": ["The remaining notes are on the crystal's structure and ground state.", "Learned potentials relaxed some other structures of this formula and put them higher, and DFT didn't calculate them, so one may still be lower."]}, "run_times": {"this_property": ["Our DFT code, r²SCAN single point with Bader charges (4 atoms, 500 k-points): 6 s on 4 vCPUs (Intel Xeon)."]}}